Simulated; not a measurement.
{"formula": "Pr2Ta2O7Cl2", "space_group": "C2/m", "property": "surface energy and band edges", "of": {"face": "(4 0 -1)", "termination": "Cl, with O at 0.10 Å beneath it as cut"}, "method": {"name": "r²SCAN on a slab, with HSE06 for the band edges that are marked so", "program": "our DFT code", "known_error": "In our tests on ten faces, ionisation energies were on average 0.4 eV off in HSE06 and 0.8 in r²SCAN, and up to 1.1 and 1.7 too low (MgO), and seven faces' affinities 0.3 and 0.4 eV off on average, and up to 0.9 and 1.2; the surface energy is untested."}, "notes": ["The band edges are the crystal's own, and leave out the face's states in the gap.", "The cut breaks 3.9 Pr–O (2.44 Å) and 3.9 Ta–O (1.94 Å) bonds per nm², for the two new faces together.", "The band edges leave out the 4f levels of Pr, which may really lie in the gap and set the ionisation energy or the affinity.", "The slab is bare and stoichiometric. A learned potential (PET-OMat) chose its cut and starting positions, from which r²SCAN relaxed it, with its middle held. A reconstruction may have been missed.", "The values leave out spin–orbit coupling.", "The remaining notes are on the crystal's structure and ground state.", "Pr is calculated as trivalent, with its 4f electrons held in the core, so their moment and levels are left out. Its PAW file is pslibrary's, regenerated with an added f projector that was set by agreement with VASP.", "Pr's filled 4f level can really lie above the anions' bands, and narrow the gap greatly.", "The gap in r²SCAN is usually too narrow, unless a real 4f level lies inside it.", "The ground state's values with spin–orbit coupling are our DFT code's without it, plus the changes that VASP finds in r²SCAN, since our DFT code can't add it with our PAW files that hold 4f electrons in the core."], "caution": "Some of these results are doubtful; see the notes after them.", "structure": {"cell": {"a": 15.475, "b": 3.936, "c": 6.938, "beta": 113.48}, "sites": [["Pr", "4i", 0.3093, 0, 0.3353], ["Ta", "4i", 0.0342, 0, 0.2967], ["O", "2a", 0, 0, 0], ["O", "4i", 0.0802, 0, 0.6518], ["O", "4i", 0.1729, 0, 0.4278], ["O", "4i", 0.4565, 0, 0.6665], ["Cl", "4i", 0.3224, 0, 0.9326]], "relaxed_in": "r²SCAN", "starting_structure": "a calculated one from the Materials Project", "slab": {"atoms": 65, "thickness_A": 19.1, "surface_cell": {"a": 3.94, "b": 13.07, "gamma": 81.3}}}, "values": {"surface_energy_J_per_m2": 0.83, "ionisation_energy_eV": 7.35, "electron_affinity_eV": 3.71, "ionisation_energy_hse06_eV": 8.08, "electron_affinity_hse06_eV": 3.42, "gap_at_face_eV": 3.45, "filled_surface_states_above_valence_top_eV": 0.19, "tensile_surface_stress_averaged_over_directions_N_per_m": 0.5, "outer_atoms_move_out_from_slab_middle_A": {"Cl": 0.23}}, "ground_state": {"method": "r²SCAN", "program": "our DFT code", "energy_above_hull_meV_per_atom": 0, "magnetic_order_without_4f_moments": "none"}, "notes_on_the_results": {"notes": ["The surface stress isn't converged with thickness: a thinner slab gives 0.2 N/m."]}, "run_times": {"this_property": ["The learned potential PET-OMat, first guess at the structure, which DFT may not use (13 atoms): 6 s on 4 vCPUs (Intel Xeon).", "The learned potential PET-OMat, screening and relaxations of candidate slabs, 3 runs (at most 128 atoms): from 49 s (1 face) to 7.9 min (14 faces) on 16 vCPUs, summing to 9.9 min.", "Our DFT code, r²SCAN relaxation in a fixed cell, 6 runs (cell with vacuum): from 23 s (39 atoms, 15 k-points, 4 steps) to 84 s (117 atoms, 6 k-points, 9 steps) on 16 vCPUs (Intel Xeon), summing to 5.9 min.", "Our DFT code, r²SCAN single point, 6 runs: from 12 s (13 atoms, 84 k-points) to 46 s (26 atoms, 18 k-points, cell with vacuum) on 4 vCPUs (Intel Xeon), summing to 2.7 min.", "Our DFT code, r²SCAN single point, 6 runs (cell with vacuum): from 17 s (78 atoms, 2 k-points) to 67 s (65 atoms, 12 k-points) on 16 vCPUs (Intel Xeon), summing to 3.8 min.", "Our DFT code, r²SCAN single point with band energies, 3 runs (cell with vacuum): from 42 s (39 atoms, 18 k-points, bands at 26 k-points) to 1.9 min (117 atoms, 6 k-points, bands at 17 k-points) on 16 vCPUs (Intel Xeon), summing to 3.9 min.", "Our DFT code, r²SCAN single point with band energies, 2 runs (13 atoms, 36 k-points, bands at 1 k-point): 8 to 9 s each on 4 vCPUs (Intel Xeon).", "Our DFT code, HSE06 single point with band energies (13 atoms, 36 k-points, bands at 2 k-points): 63 s on 16 vCPUs (Intel Xeon).", "Our DFT code, HSE06 single point, 3 runs (cell with vacuum): from 3.8 min (26 atoms, 8 k-points) to 42 min (78 atoms, 2 k-points) on 16 vCPUs (Intel Xeon), summing to 54 min.", "Together these used 21 vCPU-hours.", "These runs were for 3 cuts of its faces together."]}}